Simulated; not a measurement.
{"property": "how strain changes a point defect's energies", "host": "θ-phase CuAl2", "formula": "CuAl2", "defect": "W on a site of Al", "symbol": "W_Al", "method": "Plane-wave PAW DFT, in a supercell of 96 sites with 6×6×6 k-points, Methfessel–Paxton smearing of 0.2 eV and the defect's own symmetry, at 0 K and without vibrations, dispersion or spin–orbit coupling. It started on that site and was rattled and relaxed, and no other site was searched. PBEsol relaxed the atoms to 0.005 eV/Å without strain, and to 0.01 at each strain of the series. r²SCAN and RPBE each moved the atoms again, without strain. Each method has its own lattice and elastic constants, and its cutoff's middle is 390 eV in PBEsol, 450 eV in r²SCAN and 390 eV in RPBE. Each relaxed cell was searched for lower electronic states of that symmetry. A strained one starts from the unstrained structure and magnetic order, so another form may come lower under strain. Dipoles come from the stress less the perfect supercell's, averaged over the defect's own symmetry.", "known_error": "On about 4×4×4 k-points the main method (PBEsol, or RPBE in Fe, Co and Ni) missed 63 measured volumes of solutes and vacancies in elemental metals by just over 25% of their mean size on average, with every clear sign right, which narrowly fails a mark that was set beforehand. It was worst in iron and for both vacancies that were checked, whose contractions came out about twice the measured ones. No compound was checked. The series' departures from straight lines depend on the k-mesh, and are unsure.", "definitions": "Strain and stress are positive in tension. The conventional cell's a lies along x and its b in the plane of x and y, and tensors are listed as xx, yy, zz, yz, xz and xy. The elastic dipole is minus the formation energy's slope in the strain, with the atoms' chemical potentials fixed. The relaxation volume is that energy's slope in the pressure, where 1 Å³ is 6.24 meV/GPa. It's the crystal's change of volume at a fixed number of sites. An atom's listed neighbours are only its nearest, and may leave out bonds that are over about a tenth longer. Under biaxial strain the crystal is a film on the named plane with a free face, and under uniaxial stress a bar along the named direction with free sides, both by linear elasticity.", "notes": ["In this host the slopes under biaxial strain or uniaxial stress may depend on the k-mesh. In three of eight repeats on a finer k-mesh in non-cubic metals, a single defect's slope under biaxial strain or uniaxial stress moved by 12 to 17%, while its volume held."], "host_crystal": {"space_group": "I4/mcm", "a_b_c_Å": {"PBEsol": [5.999, 5.999, 4.818], "r²SCAN": [6.001, 6.001, 4.8], "RPBE": [6.107, 6.107, 4.913]}, "volume_per_atom_Å3": {"PBEsol": 14.45, "r²SCAN": 14.4, "RPBE": 15.27}, "bulk_modulus_GPa": {"PBEsol": 109, "r²SCAN": 114, "RPBE": 94}, "elastic_constants_in_PBEsol_GPa": {"C11": 186, "C12": 78, "C13": 65, "C33": 194, "C44": 33, "C66": 54}}, "structure_in_PBEsol": {"point_group_within_0.04_Å": "mm2", "in_words": "One W has 1 Al at 2.56 Å and 4 Cu at 2.71 Å, and lies 0.30 Å from a site of Al, which in the perfect crystal has 5 neighbours at a mean 2.59 Å.", "nearest_atoms_Å": ["W 0.00 0.00 0.00", "Al -1.81 -1.81 0.00", "Cu -0.77 2.30 1.20", "Cu -0.77 2.30 -1.20", "Cu 2.30 -0.77 -1.20", "Cu 2.30 -0.77 1.20"]}, "Bader_charges_and_volumes_in_PBEsol": "W -0.86 e and 22.8 Å³; the perfect host's Al +0.90 e and 11.9 Å³; the perfect host's Cu -1.81 e and 19.5 Å³", "elastic_dipole_eV": {"PBEsol": [-1.5, -1.5, -4.2, 0.0, 0.0, 0.5], "r²SCAN": [-1.1, -1.1, -3.4, 0.0, 0.0, 0.6], "RPBE": [-1.3, -1.3, -4.1, 0.0, 0.0, 0.7]}, "relaxation_volume_Å3": {"PBEsol": -3.5, "r²SCAN": -2.7, "RPBE": -3.9}, "slopes_of_the_formation_energy": {"meV_per_%_of_biaxial_strain": {"(0 0 1)": {"PBEsol": 2, "r²SCAN": 0, "RPBE": 0}}, "meV_per_%_of_strain_under_uniaxial_stress": {"[1 0 0]": {"PBEsol": 1, "r²SCAN": 0, "RPBE": 0}}}, "agreement_of_the_methods": "Each of the defect's volumes and slopes has 3 methods. Of the 1 that aren't close to zero, they agree on every sign, and their range is a median 32% of the largest size.", "series_in_PBEsol": {"hydrostatic_pressure": {"volume_change_%": [-1.5, 0.0, 1.5], "pressure_GPa": [1.69, 0.0, -1.58], "defect": {"change_in_formation_energy_meV": [-35, 0, 37], "mean_distance_from_W_to_its_1_nearest_Al_Å": [2.553, 2.561, 2.569]}}, "biaxial_strain_on_(0 0 1)": {"strain_%": [-2.0, -1.0, 0.0, 1.0, 2.0], "stress_GPa": [-4.53, -2.26, 0.0, 2.13, 4.16], "volume_change_per_unit_strain": 1.33, "defect": {"change_in_formation_energy_meV": [2, -2, 0, -4, -24], "mean_distance_from_W_to_its_1_nearest_Al_Å": [2.558, 2.559, 2.561, 2.565, 2.569]}}, "uniaxial_stress_along_[1 0 0]": {"strain_%": [-1.0, 0.0, 1.0], "stress_GPa": [-1.43, 0.0, 1.45], "volume_change_per_unit_strain": 0.44, "defect": {"change_in_formation_energy_meV": [-4, 0, -4], "mean_distance_from_W_to_its_1_nearest_Al_Å": [2.56, 2.561, 2.562]}}}, "run_times": ["PBEsol relaxation, in the DFT code (96 atoms): 23 s on 32 vCPUs (AMD EPYC).", "PBEsol relaxation and search for lower states of the perfect supercell, in the DFT code (96 atoms): 37 s on 32 vCPUs (AMD EPYC).", "PBEsol relaxation and search for lower states, in the DFT code (96 atoms): 383 s on 32 vCPUs (AMD EPYC).", "PBEsol relaxations and searches for lower states under strain of the perfect supercell, in the DFT code, 3 runs (96 atoms): 70 to 139 s each on 32 vCPUs (AMD EPYC).", "PBEsol relaxations and searches for lower states under strain, in the DFT code, 3 runs (96 atoms): 630 to 1,356 s each on 32 vCPUs (AMD EPYC).", "r²SCAN relaxation and search for lower states of the perfect supercell, in the DFT code (96 atoms): 51 s on 32 vCPUs (AMD EPYC).", "r²SCAN relaxation and search for lower states, in the DFT code (96 atoms): 685 s on 32 vCPUs (AMD EPYC).", "RPBE relaxation and search for lower states of the perfect supercell, in the DFT code (96 atoms): 33 s on 32 vCPUs (AMD EPYC).", "RPBE relaxation and search for lower states, in the DFT code (96 atoms): 533 s on 32 vCPUs (AMD EPYC)."]}